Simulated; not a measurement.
{"formula": "AgSn2(PO4)3", "space_group": "R-3c", "property": "shifts of the vibrations at Γ with pressure", "method": {"name": "harmonic modes at Γ, from force constants by perturbation theory in r²SCAN, in cells with 2% less and more volume, with the shape and atoms relaxed", "program": "The DFT code, with our own scripts for the modes and their slopes", "known_error": "In our tests on 14 insulators without moments, half of 62 measured slopes, all under 10 cm⁻¹ per GPa, were met within 0.4, and nine in ten within 1.1."}, "notes": ["A Grüneisen parameter is −d ln ν/d ln V, and a slope is that times the frequency over the bulk modulus, both at zero pressure and 0 K.", "A line whose frequency is imaginary or zero is given no shift.", "Under 50 cm⁻¹ neither a Grüneisen parameter nor a slope counts as a value, since a small error in the forces can change them much.", "In our tests, two codes' Grüneisen parameters differed by up to 0.15 for lines above 170 cm⁻¹, and mostly by up to 0.4 for those from 90 to 150, and none under 90 was compared. For a line near 90 cm⁻¹ that pressure softens fast, they were −5.9 and −4.4.", "Polar modes are taken at their transverse frequencies.", "A negative frequency is an imaginary one.", "The values leave out spin–orbit coupling.", "The remaining notes are on the crystal's structure and ground state.", "r²SCAN puts Cu's and Ag's filled d levels too high, so such a compound's gap is typically 0.8 to 1.5 eV too narrow, and can close."], "caution": "Some of these results are doubtful; see the notes after them.", "structure": {"cell": {"a": 8.658, "c": 22.618}, "sites": [["Ag", "6b", 0, 0, 0], ["Sn", "12c", 0, 0, 0.147], ["P", "18e", 0.2915, 0, 0.25], ["O", "36f", 0.0232, 0.1899, 0.9114], ["O", "36f", 0.0275, 0.2089, 0.1942]], "relaxed_in": "r²SCAN", "starting_structure": "a calculated one from the Materials Cloud three-dimensional crystals database, as copied in the data set Massive Atomic Diversity"}, "values": {"highest_mode_slope_cm-1_per_GPa": null, "highest_mode_gruneisen_parameter": null, "least_gruneisen_parameter_of_modes_from_50_cm-1": null, "modes": [{"frequency_cm-1": -68, "symmetry": "A2g", "allowed_in": "neither Raman nor infrared", "gruneisen_parameter": null, "slope_cm-1_per_GPa": null, "kinetic_energy_and_motion": "O 99%; turns PO₄ groups"}, {"frequency_cm-1": 32, "symmetry": "Eu", "allowed_in": "infrared", "gruneisen_parameter": null, "slope_cm-1_per_GPa": null, "kinetic_energy_and_motion": "Ag 93%"}, {"frequency_cm-1": 37, "symmetry": "Eu", "allowed_in": "infrared", "gruneisen_parameter": null, "slope_cm-1_per_GPa": null, "kinetic_energy_and_motion": "Ag 89%"}, {"frequency_cm-1": 41, "symmetry": "Eg", "allowed_in": "Raman", "gruneisen_parameter": null, "slope_cm-1_per_GPa": null, "kinetic_energy_and_motion": "O 82%; turns PO₄ groups"}, {"frequency_cm-1": 87, "symmetry": "Eu", "allowed_in": "infrared", "gruneisen_parameter": null, "slope_cm-1_per_GPa": null, "kinetic_energy_and_motion": "O 84%; turns PO₄ groups"}, {"frequency_cm-1": 92, "symmetry": "A2u", "allowed_in": "infrared", "gruneisen_parameter": null, "slope_cm-1_per_GPa": null, "kinetic_energy_and_motion": "O 100%; turns PO₄ groups"}, {"frequency_cm-1": 101, "symmetry": "A1u", "allowed_in": "neither Raman nor infrared", "gruneisen_parameter": null, "slope_cm-1_per_GPa": null, "kinetic_energy_and_motion": "Ag 68%, O 21%"}, {"frequency_cm-1": 119, "symmetry": "A1g", "allowed_in": "Raman", "gruneisen_parameter": null, "slope_cm-1_per_GPa": null, "kinetic_energy_and_motion": "Sn 53%, O 43%"}, {"frequency_cm-1": 120, "symmetry": "Eg", "allowed_in": "Raman", "gruneisen_parameter": null, "slope_cm-1_per_GPa": null, "kinetic_energy_and_motion": "O 74%"}, {"frequency_cm-1": 123, "symmetry": "Eg", "allowed_in": "Raman", "gruneisen_parameter": null, "slope_cm-1_per_GPa": null, "kinetic_energy_and_motion": "O 50%, Sn 39%"}, {"frequency_cm-1": 133, "symmetry": "A2u", "allowed_in": "infrared", "gruneisen_parameter": null, "slope_cm-1_per_GPa": null, "kinetic_energy_and_motion": "Ag 75%"}, {"frequency_cm-1": 156, "symmetry": "Eu", "allowed_in": "infrared", "gruneisen_parameter": null, "slope_cm-1_per_GPa": null, "kinetic_energy_and_motion": "O 54%, Sn 34%"}, {"frequency_cm-1": 158, "symmetry": "Eg", "allowed_in": "Raman", "gruneisen_parameter": null, "slope_cm-1_per_GPa": null, "kinetic_energy_and_motion": "O 58%, Sn 24%, P 19%; shifts PO₄ groups"}, {"frequency_cm-1": 164, "symmetry": "A1u", "allowed_in": "neither Raman nor infrared", "gruneisen_parameter": null, "slope_cm-1_per_GPa": null, "kinetic_energy_and_motion": "O 69%, Ag 27%; turns PO₄ groups"}, {"frequency_cm-1": 164, "symmetry": "A2g", "allowed_in": "neither Raman nor infrared", "gruneisen_parameter": null, "slope_cm-1_per_GPa": null, "kinetic_energy_and_motion": "Sn 40%, O 39%, P 21%"}, {"frequency_cm-1": 167, "symmetry": "A2u", "allowed_in": "infrared", "gruneisen_parameter": null, "slope_cm-1_per_GPa": null, "kinetic_energy_and_motion": "O 67%, P 22%; shifts PO₄ groups"}, {"frequency_cm-1": 178, "symmetry": "A1g", "allowed_in": "Raman", "gruneisen_parameter": null, "slope_cm-1_per_GPa": null, "kinetic_energy_and_motion": "O 74%"}, {"frequency_cm-1": 180, "symmetry": "Eu", "allowed_in": "infrared", "gruneisen_parameter": null, "slope_cm-1_per_GPa": null, "kinetic_energy_and_motion": "O 74%, Sn 21%; turns PO₄ groups"}, {"frequency_cm-1": 185, "symmetry": "Eg", "allowed_in": "Raman", "gruneisen_parameter": null, "slope_cm-1_per_GPa": null, "kinetic_energy_and_motion": "O 78%; turns PO₄ groups"}, {"frequency_cm-1": 188, "symmetry": "A2g", "allowed_in": "neither Raman nor infrared", "gruneisen_parameter": null, "slope_cm-1_per_GPa": null, "kinetic_energy_and_motion": "O 80%; turns PO₄ groups"}, {"frequency_cm-1": 200, "symmetry": "A2u", "allowed_in": "infrared", "gruneisen_parameter": null, "slope_cm-1_per_GPa": null, "kinetic_energy_and_motion": "O 77%, Sn 18%; turns PO₄ groups"}, {"frequency_cm-1": 211, "symmetry": "Eu", "allowed_in": "infrared", "gruneisen_parameter": null, "slope_cm-1_per_GPa": null, "kinetic_energy_and_motion": "O 86%; turns PO₄ groups"}, {"frequency_cm-1": 226, "symmetry": "A2g", "allowed_in": "neither Raman nor infrared", "gruneisen_parameter": null, "slope_cm-1_per_GPa": null, "kinetic_energy_and_motion": "O 51%, Sn 41%"}, {"frequency_cm-1": 229, "symmetry": "Eu", "allowed_in": "infrared", "gruneisen_parameter": null, "slope_cm-1_per_GPa": null, "kinetic_energy_and_motion": "O 53%, Sn 40%"}, {"frequency_cm-1": 239, "symmetry": "A1u", "allowed_in": "neither Raman nor infrared", "gruneisen_parameter": null, "slope_cm-1_per_GPa": null, "kinetic_energy_and_motion": "Sn 57%, O 36%"}, {"frequency_cm-1": 244, "symmetry": "Eg", "allowed_in": "Raman", "gruneisen_parameter": null, "slope_cm-1_per_GPa": null, "kinetic_energy_and_motion": "Sn 51%, O 46%"}, {"frequency_cm-1": 281, "symmetry": "A1u", "allowed_in": "neither Raman nor infrared", "gruneisen_parameter": null, "slope_cm-1_per_GPa": null, "kinetic_energy_and_motion": "O 66%, Sn 22%"}, {"frequency_cm-1": 293, "symmetry": "Eg", "allowed_in": "Raman", "gruneisen_parameter": null, "slope_cm-1_per_GPa": null, "kinetic_energy_and_motion": "O 77%"}, {"frequency_cm-1": 298, "symmetry": "Eu", "allowed_in": "infrared", "gruneisen_parameter": null, "slope_cm-1_per_GPa": null, "kinetic_energy_and_motion": "O 81%; shifts PO₄ groups"}, {"frequency_cm-1": 302, "symmetry": "A1g", "allowed_in": "Raman", "gruneisen_parameter": null, "slope_cm-1_per_GPa": null, "kinetic_energy_and_motion": "O 76%, Sn 21%"}, {"frequency_cm-1": 335, "symmetry": "Eu", "allowed_in": "infrared", "gruneisen_parameter": null, "slope_cm-1_per_GPa": null, "kinetic_energy_and_motion": "O 78%, Sn 17%"}, {"frequency_cm-1": 368, "symmetry": "Eg", "allowed_in": "Raman", "gruneisen_parameter": null, "slope_cm-1_per_GPa": null, "kinetic_energy_and_motion": "O 75%, Sn 16%"}, {"frequency_cm-1": 374, "symmetry": "A2g", "allowed_in": "neither Raman nor infrared", "gruneisen_parameter": null, "slope_cm-1_per_GPa": null, "kinetic_energy_and_motion": "O 80%, P 20%; shifts PO₄ groups"}, {"frequency_cm-1": 376, "symmetry": "A2u", "allowed_in": "infrared", "gruneisen_parameter": null, "slope_cm-1_per_GPa": null, "kinetic_energy_and_motion": "O 73%, Sn 23%"}, {"frequency_cm-1": 388, "symmetry": "Eu", "allowed_in": "infrared", "gruneisen_parameter": null, "slope_cm-1_per_GPa": null, "kinetic_energy_and_motion": "O 93%; bends PO₄ groups"}, {"frequency_cm-1": 402, "symmetry": "Eg", "allowed_in": "Raman", "gruneisen_parameter": null, "slope_cm-1_per_GPa": null, "kinetic_energy_and_motion": "O 94%; bends PO₄ groups"}, {"frequency_cm-1": 416, "symmetry": "A1u", "allowed_in": "neither Raman nor infrared", "gruneisen_parameter": null, "slope_cm-1_per_GPa": null, "kinetic_energy_and_motion": "O 95%; bends PO₄ groups"}, {"frequency_cm-1": 416, "symmetry": "Eu", "allowed_in": "infrared", "gruneisen_parameter": null, "slope_cm-1_per_GPa": null, "kinetic_energy_and_motion": "O 98%; bends PO₄ groups"}, {"frequency_cm-1": 417, "symmetry": "A1g", "allowed_in": "Raman", "gruneisen_parameter": null, "slope_cm-1_per_GPa": null, "kinetic_energy_and_motion": "O 92%; bends PO₄ groups"}, {"frequency_cm-1": 429, "symmetry": "Eg", "allowed_in": "Raman", "gruneisen_parameter": null, "slope_cm-1_per_GPa": null, "kinetic_energy_and_motion": "O 98%; bends PO₄ groups"}, {"frequency_cm-1": 443, "symmetry": "A1u", "allowed_in": "neither Raman nor infrared", "gruneisen_parameter": null, "slope_cm-1_per_GPa": null, "kinetic_energy_and_motion": "O 90%; bends PO₄ groups"}, {"frequency_cm-1": 448, "symmetry": "A1g", "allowed_in": "Raman", "gruneisen_parameter": null, "slope_cm-1_per_GPa": null, "kinetic_energy_and_motion": "O 95%; bends PO₄ groups"}, {"frequency_cm-1": 524, "symmetry": "Eu", "allowed_in": "infrared", "gruneisen_parameter": null, "slope_cm-1_per_GPa": null, "kinetic_energy_and_motion": "O 58%, P 41%; bends PO₄ groups"}, {"frequency_cm-1": 530, "symmetry": "Eg", "allowed_in": "Raman", "gruneisen_parameter": null, "slope_cm-1_per_GPa": null, "kinetic_energy_and_motion": "O 61%, P 39%; bends PO₄ groups"}, {"frequency_cm-1": 540, "symmetry": "A2u", "allowed_in": "infrared", "gruneisen_parameter": null, "slope_cm-1_per_GPa": null, "kinetic_energy_and_motion": "P 47%, O 46%; bends PO₄ groups"}, {"frequency_cm-1": 543, "symmetry": "A2g", "allowed_in": "neither Raman nor infrared", "gruneisen_parameter": null, "slope_cm-1_per_GPa": null, "kinetic_energy_and_motion": "O 54%, P 45%; bends PO₄ groups"}, {"frequency_cm-1": 550, "symmetry": "Eu", "allowed_in": "infrared", "gruneisen_parameter": null, "slope_cm-1_per_GPa": null, "kinetic_energy_and_motion": "O 53%, P 41%; bends PO₄ groups"}, {"frequency_cm-1": 557, "symmetry": "A1u", "allowed_in": "neither Raman nor infrared", "gruneisen_parameter": null, "slope_cm-1_per_GPa": null, "kinetic_energy_and_motion": "O 57%, P 43%; bends PO₄ groups"}, {"frequency_cm-1": 560, "symmetry": "Eg", "allowed_in": "Raman", "gruneisen_parameter": null, "slope_cm-1_per_GPa": null, "kinetic_energy_and_motion": "O 57%, P 37%; bends PO₄ groups"}, {"frequency_cm-1": 571, "symmetry": "A1g", "allowed_in": "Raman", "gruneisen_parameter": null, "slope_cm-1_per_GPa": null, "kinetic_energy_and_motion": "O 55%, P 37%; bends PO₄ groups"}, {"frequency_cm-1": 617, "symmetry": "A2u", "allowed_in": "infrared", "gruneisen_parameter": null, "slope_cm-1_per_GPa": null, "kinetic_energy_and_motion": "O 61%, P 39%; bends PO₄ groups"}, {"frequency_cm-1": 631, "symmetry": "Eg", "allowed_in": "Raman", "gruneisen_parameter": null, "slope_cm-1_per_GPa": null, "kinetic_energy_and_motion": "O 61%, P 37%; bends PO₄ groups"}, {"frequency_cm-1": 647, "symmetry": "Eu", "allowed_in": "infrared", "gruneisen_parameter": null, "slope_cm-1_per_GPa": null, "kinetic_energy_and_motion": "O 61%, P 35%; bends PO₄ groups"}, {"frequency_cm-1": 668, "symmetry": "A2g", "allowed_in": "neither Raman nor infrared", "gruneisen_parameter": null, "slope_cm-1_per_GPa": null, "kinetic_energy_and_motion": "O 65%, P 29%; bends PO₄ groups"}, {"frequency_cm-1": 1014, "symmetry": "Eu", "allowed_in": "infrared", "gruneisen_parameter": null, "slope_cm-1_per_GPa": null, "kinetic_energy_and_motion": "O 62%, P 38%; stretches P–O antisymmetrically"}, {"frequency_cm-1": 1014, "symmetry": "Eg", "allowed_in": "Raman", "gruneisen_parameter": null, "slope_cm-1_per_GPa": null, "kinetic_energy_and_motion": "O 63%, P 37%; stretches P–O antisymmetrically"}, {"frequency_cm-1": 1039, "symmetry": "Eg", "allowed_in": "Raman", "gruneisen_parameter": null, "slope_cm-1_per_GPa": null, "kinetic_energy_and_motion": "O 67%, P 33%; stretches P–O antisymmetrically"}, {"frequency_cm-1": 1042, "symmetry": "Eu", "allowed_in": "infrared", "gruneisen_parameter": null, "slope_cm-1_per_GPa": null, "kinetic_energy_and_motion": "O 77%, P 23%; stretches P–O"}, {"frequency_cm-1": 1073, "symmetry": "Eg", "allowed_in": "Raman", "gruneisen_parameter": null, "slope_cm-1_per_GPa": null, "kinetic_energy_and_motion": "O 93%; stretches P–O"}, {"frequency_cm-1": 1075, "symmetry": "Eu", "allowed_in": "infrared", "gruneisen_parameter": null, "slope_cm-1_per_GPa": null, "kinetic_energy_and_motion": "O 87%; stretches P–O"}, {"frequency_cm-1": 1077, "symmetry": "A2u", "allowed_in": "infrared", "gruneisen_parameter": null, "slope_cm-1_per_GPa": null, "kinetic_energy_and_motion": "O 66%, P 34%; stretches P–O antisymmetrically"}, {"frequency_cm-1": 1079, "symmetry": "A1u", "allowed_in": "neither Raman nor infrared", "gruneisen_parameter": null, "slope_cm-1_per_GPa": null, "kinetic_energy_and_motion": "O 98%; stretches P–O symmetrically"}, {"frequency_cm-1": 1084, "symmetry": "A1g", "allowed_in": "Raman", "gruneisen_parameter": null, "slope_cm-1_per_GPa": null, "kinetic_energy_and_motion": "O 65%, P 35%; stretches P–O antisymmetrically"}, {"frequency_cm-1": 1087, "symmetry": "Eg", "allowed_in": "Raman", "gruneisen_parameter": null, "slope_cm-1_per_GPa": null, "kinetic_energy_and_motion": "O 67%, P 33%; stretches P–O antisymmetrically"}, {"frequency_cm-1": 1089, "symmetry": "A1g", "allowed_in": "Raman", "gruneisen_parameter": null, "slope_cm-1_per_GPa": null, "kinetic_energy_and_motion": "O 100%; stretches P–O symmetrically"}, {"frequency_cm-1": 1096, "symmetry": "Eu", "allowed_in": "infrared", "gruneisen_parameter": null, "slope_cm-1_per_GPa": null, "kinetic_energy_and_motion": "O 66%, P 34%; stretches P–O antisymmetrically"}, {"frequency_cm-1": 1116, "symmetry": "A2g", "allowed_in": "neither Raman nor infrared", "gruneisen_parameter": null, "slope_cm-1_per_GPa": null, "kinetic_energy_and_motion": "O 66%, P 34%; stretches P–O antisymmetrically"}, {"frequency_cm-1": 1203, "symmetry": "A1u", "allowed_in": "neither Raman nor infrared", "gruneisen_parameter": null, "slope_cm-1_per_GPa": null, "kinetic_energy_and_motion": "O 68%, P 32%; stretches P–O antisymmetrically"}, {"frequency_cm-1": 1211, "symmetry": "A2u", "allowed_in": "infrared", "gruneisen_parameter": null, "slope_cm-1_per_GPa": null, "kinetic_energy_and_motion": "O 68%, P 32%; stretches P–O antisymmetrically"}, {"frequency_cm-1": 1217, "symmetry": "A2g", "allowed_in": "neither Raman nor infrared", "gruneisen_parameter": null, "slope_cm-1_per_GPa": null, "kinetic_energy_and_motion": "O 66%, P 34%; stretches P–O antisymmetrically"}], "bulk_modulus_GPa": 138, "percent_change_of_axes_for_1_percent_of_volume": {"a": 0.28, "c": 0.44}}, "ground_state": {"method": "r²SCAN", "program": "dft", "energy_above_hull_meV_per_atom": 0, "magnetic_order": "none"}, "notes_on_the_results": {"notes": ["The line at 41 cm⁻¹ would turn imaginary within the range of volume, so its slope holds only close to the relaxed crystal.", "An imaginary frequency means that in r²SCAN the crystal would distort along that vibration. Moving the atoms along the vibration at 68i cm⁻¹ would lower the space group to R-3.", "No shift counts as a value, since the structure is unstable as calculated.", "Its harmonic spectrum, by frozen waves, has a mode of 68i cm⁻¹ at Γ, so the crystal may distort at 0 K, and all of this is for the undistorted structure."]}, "run_times": {"this_property": ["r²SCAN relaxation in a fixed cell, 5 runs (36 atoms, 108 k-points): from 16 s (2 steps) to 29 s (6 steps) on 16 vCPUs (AMD EPYC), summing to 1.8 min.", "r²SCAN DFPT Γ-point phonons with their ground state, 3 runs (36 atoms, 25 k-points): 60 to 85 s each on 16 vCPUs (AMD EPYC), summing to 3.5 min.", "Together these used 85 vCPU-minutes."]}}